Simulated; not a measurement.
{"formula": "Ba2Co2Ge2N", "space_group": "P-1", "property": "plasma frequency and Fermi velocity", "method": {"name": "r²SCAN", "program": "The DFT code and BoltzTraP2 26.3.1", "known_error": "In our tests on 28 metals, its plasma frequencies missed the measured ones by 13% in the median and were mostly too high, most of all in the magnets Fe and FeSn, at 1.7 and 2.6 times the measured."}, "notes": ["BoltzTraP2 interpolated the bands from 7982 irreducible k-points. The sums over the Fermi surface are at 300 K, without spin–orbit coupling. The plasma frequency is Drude's, unscreened. All electrons are taken to have one mean free path λ, which isn't calculated. Correlations that make electrons heavier are left out.", "These are the figures of the magnetic order that is given, and can change much with that order.", "The remaining notes are on the crystal's structure and ground state.", "r²SCAN can give a metal moments that are too large, or that the real one lacks, and can choose the wrong order.", "r²SCAN puts the magnetic metals Cr, Fe and Co too low in energy beside many of their compounds, so this crystal's energy above the hull may be too high."], "caution": "The crystal's structure or ground state is in some doubt; see the notes after the results.", "structure": {"cell": {"a": 4.196, "b": 6.125, "c": 6.518, "alpha": 99.55, "beta": 106.56, "gamma": 104.52}, "sites": [["Ba", "2i", 0.2568, 0.8052, 0.6843], ["Co", "2i", 0.0483, 0.2645, 0.9324], ["Ge", "2i", 0.4487, 0.6177, 0.1864], ["N", "1a", 0, 0, 0]], "relaxed_in": "r²SCAN", "starting_structure": "a calculated one from the Alexandria database"}, "values": {"plasma_frequency_eV": 1.89, "rms_fermi_velocity_1e5_m_per_s": 2.81, "resistivity_times_mean_free_path_1e-16_ohm_m2": 42.0, "lowest_plasma_frequency_eV": 1.14, "highest_plasma_frequency_eV": 2.33, "resistivity_times_mean_free_path_along_best_axis_1e-16_ohm_m2": 29.5, "resistivity_times_mean_free_path_along_worst_axis_1e-16_ohm_m2": 97.4}, "ground_state": {"method": "r²SCAN", "program": "dft", "energy_above_hull_meV_per_atom": 15, "magnetic_order": "antiferromagnetic"}, "notes_on_the_results": {"notes": ["The plasma frequency is 2.33 eV at 30° from a, 2.00 at 18° from [1−10] and 1.14 at 17° from the normal to the ab plane, with a root mean square of 1.89. On their own k-mesh, these sums have 0.37 states per eV and atom at the Fermi level.", "The resistivity times λ is 29.5 × 10⁻¹⁶ Ω m² at 27° from a, 36.6 at 19° from b and 97.4 at 17° from the normal to the ab plane, with a harmonic mean of 42.0.", "The remaining notes are on the crystal's structure and ground state.", "The crystal's relaxation began in space group C2/m with 7 atoms in the primitive cell, and didn't keep that symmetry.", "Against the structure on which the magnetic orders were first compared, the lowest one's relaxation strains the crystal by up to 7.0% and shifts atoms by up to 0.23 Å."]}, "run_times": {"this_property": ["r²SCAN single point with band energies, 26 runs (14 atoms, 384 k-points, spin-polarised): from 73 s (bands at 123 k-points) to 2.4 min (bands at 614 k-points) on 16 vCPUs (AMD EPYC), summing to 51 min.", "BoltzTraP2, band interpolation and Boltzmann transport, 4 runs (14 atoms, 12 bands): from 3 s (123 irreducible k-points) to 36 s (2,972 irreducible k-points) on 4 vCPUs (Intel Xeon), summing to 48 s.", "BoltzTraP2, band interpolation and Boltzmann transport (14 atoms, 12 bands, 7,982 irreducible k-points): 2.6 min on 32 vCPUs (AMD EPYC).", "Together these used 15 vCPU-hours."]}}